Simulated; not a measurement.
{"subject": "Segregation of S in place of Co to the Σ3 (112)[1-10] symmetric tilt boundary of CoSi2 (fluorite)", "series": ["Guests in place of Co at the Σ3 (112)[1-10] symmetric tilt boundary of CoSi2 (fluorite), in which the guest changes", "S in place of Co at the grain boundaries of CoSi2 (fluorite), in which the boundary changes"], "method": "Plane-wave PAW r²SCAN, at a cutoff of 510 eV, with no spin–orbit coupling, zero-point energy or entropy. The periodic cell has 198 sites and one guest for every 1.04 nm² of the boundary, 9.2 Å from its images. Its size is fixed, and its second boundary, whose atoms are held, is 12.1 Å away. The learned potential PET-MAD proposed forms at the boundary from 53 starts. r²SCAN relaxed 6 of those forms, mostly the likeliest to be lowest. The perfect crystal, in a cell of 96 sites, was searched likewise. Throughout, the perfect crystal included, the guest replaces one Co atom. It may prefer another sort of site, which isn't compared here. A guest beside a vacancy wasn't tried, and a large one may lie lower there. Relaxations ran to 0.015 eV/Å, looser than the program's default, on 4 k-points with a Gaussian smearing of 0.25 eV. Each energy is a single point on 24 k-points, at a smearing of 0.15 eV, with a search for lower electronic states, extrapolated to no smearing. In those the program solves a few k-points and interpolates to the rest, which isn't its default, and the search's trials take a coarser mesh. The other cells' meshes are about as dense. The other methods are such single points on r²SCAN's lowest structures, scaled to their own volume of CoSi2: PBEsol (390 eV, lengths × 0.9993) and RPBE (390 eV, lengths × 1.0144). Neighbours are an element's atoms up to 1.25 times as far as its nearest. A segregation energy is a form's energy less that of the guest's lowest form in the perfect crystal, so a negative one means that the boundary binds it. The perfect crystal's lowest form was also relaxed in r²SCAN in a cell of 324 sites. That changes its lowest energy by -0.10 eV in r²SCAN, and the segregation energies count from there. PBEsol and RPBE take r²SCAN's change. Whether the guest would dissolve or precipitate isn't tested.", "known_errors": "In our tests on 6 cases in conducting compounds, twice the area moved the lowest segregation energy by 0.03 eV on average (3% of the mean size, and at most 0.05 eV), and the change in the work of separation by 0.02 eV on average (2% of the mean size, and at most 0.03 eV). Harder searches on other potentials found a form over 0.05 eV lower, in the bulk or at the boundary, in 1 of 20 random cases, and on the faces in 1 of 20. The wider cells were of NiAl, RuAl and TiN, the searches were in those, ZrN and TaN, and neither had a silicide or an antisite. ", "lab_check": "Too few measurements could be compared to pass or fail our segregation energies in conducting compounds. Against the only one, a loosely measured free energy in NiAl, r²SCAN bound the guest too strongly, by 438% of the measured size.", "clean_boundary": {"method": "r²SCAN", "crystal": "fluorite", "sigma": 3, "disorientation_deg": 60.0, "energy_J_m2": 0.712, "excess_volume_A": 0.14, "work_of_separation_J_m2": 3.52, "roomiest_hole_radius_A": 2.33, "roomiest_hole_radius_in_the_bulk_A": 2.3, "repeat_in_coincidence_cells": 1, "found_by": "A search of 869 trials on interatomic potentials, ranked by the learned PET-MAD, varied the grains' slide, the boundary's number of atoms and its repeat, at the crystal's composition. r²SCAN relaxed the lowest candidates, and this is the lowest of those that ended soundly, or the simplest that ties with it."}, "in_the_perfect_crystal": [{"form": "in place of Co", "r²SCAN": {"site_without_the_guest": {"neighbours": "8 Si at a mean 2.30 Å", "Voronoi_volume_A3": 10.6}, "guest_to_neighbours_A": {"Si": [2.51, 2.51, 2.51, 2.51, 2.51, 2.51, 2.51, 2.51]}, "guest_Voronoi_volume_A3": 13.7, "largest_move_of_the_host_A": 0.21, "guest_Bader_charge_e": -1.42}}], "at_the_boundary": [{"form": "in place of Co, 1.1 Å from the plane", "such_places_per_nm2": 2.89, "r²SCAN": {"site_without_the_guest": {"neighbours": "7 Si at a mean 2.29 Å and 1 Co at a mean 2.41 Å", "Voronoi_volume_A3": 10.6}, "guest_to_neighbours_A": {"Co": [2.22], "Si": [2.37, 2.37, 2.47, 2.54, 2.55, 2.55, 2.61]}, "guest_Voronoi_volume_A3": 12.9, "largest_move_of_the_host_A": 0.39, "guest_Bader_charge_e": -1.37, "segregation_energy_eV": -0.44}}, {"form": "in place of Co, 1.2 Å from the plane", "such_places_per_nm2": 2.89, "r²SCAN": {"site_without_the_guest": {"neighbours": "8 Si at a mean 2.38 Å and 1 Co at a mean 2.41 Å", "Voronoi_volume_A3": 11.1}, "guest_to_neighbours_A": {"Co": [2.21], "Si": [2.45, 2.46, 2.51, 2.58, 2.58, 2.6, 2.6]}, "guest_Voronoi_volume_A3": 13.6, "largest_move_of_the_host_A": 0.42, "guest_Bader_charge_e": -1.23, "segregation_energy_eV": 0.12}}, {"form": "in place of Co, on the plane (the roomiest site)", "such_places_per_nm2": 2.89, "r²SCAN": {"site_without_the_guest": {"neighbours": "8 Si at a mean 2.38 Å", "Voronoi_volume_A3": 12.4}, "guest_off_that_site_A": 0.53, "guest_to_neighbours_A": {"Si": [2.2, 2.31, 2.31, 2.53, 2.61]}, "guest_Voronoi_volume_A3": 15.5, "largest_move_of_the_host_A": 0.55, "guest_Bader_charge_e": -1.54, "segregation_energy_eV": 0.26}}, {"form": "in place of Co, 1.3 Å from the plane", "such_places_per_nm2": 2.89, "r²SCAN": {"site_without_the_guest": {"neighbours": "8 Si at a mean 2.32 Å", "Voronoi_volume_A3": 10.8}, "guest_off_that_site_A": 0.69, "guest_to_neighbours_A": {"Si": [2.24, 2.37, 2.38, 2.54]}, "guest_Voronoi_volume_A3": 15.9, "largest_move_of_the_host_A": 0.74, "guest_Bader_charge_e": -1.42, "segregation_energy_eV": 0.73}}, {"form": "in place of Co, 3.5 Å from the plane (the tightest site)", "such_places_per_nm2": 2.89, "r²SCAN": {"site_without_the_guest": {"neighbours": "8 Si at a mean 2.29 Å", "Voronoi_volume_A3": 10.4}, "guest_to_neighbours_A": {"Si": [2.48, 2.48, 2.5, 2.5, 2.5, 2.56, 2.56, 2.58]}, "guest_Voronoi_volume_A3": 13.9, "largest_move_of_the_host_A": 0.32, "guest_Bader_charge_e": -1.4, "segregation_energy_eV": 0.75}}, {"form": "in place of Co, 3.2 Å from the plane", "such_places_per_nm2": 2.89, "r²SCAN": {"site_without_the_guest": {"neighbours": "8 Si at a mean 2.30 Å", "Voronoi_volume_A3": 10.5}, "guest_to_neighbours_A": {"Si": [2.37, 2.48, 2.5, 2.5, 2.53, 2.55, 2.58, 2.58]}, "guest_Voronoi_volume_A3": 13.7, "largest_move_of_the_host_A": 0.29, "guest_Bader_charge_e": -1.44, "segregation_energy_eV": 0.82}}], "lowest_form": {"segregation_energy_eV": {"r²SCAN": -0.44, "PBEsol": -0.51, "RPBE": -0.41}, "agreement": "The methods agree on the sign. In r²SCAN, PBEsol and RPBE the boundary binds the guest. They span 0.10 eV, or 20% of the largest."}, "cohesion": {"method": "The cell is parted at the weakest cut that was found for the clean boundary (others may be as weak) by 13 Å of vacuum, with a dipole correction, and relaxed. The change in the work of separation is the guest's energy on the faces less that in its lowest form at the boundary (Rice and Wang's measure), so a positive one strengthens it and a negative one embrittles it. This is ideal brittle parting, with no plasticity, and it matters only as far as the guest gathers there. r²SCAN relaxed 3 of the potential's forms on the faces.", "lab_check": "Too few measurements could be compared to pass or fail our changes to cohesion in conducting compounds. r²SCAN had the right sign for 0 of 2 guests that mechanical tests find to strengthen NiAl's boundaries, or for 2 of 2 with the guest left where the cut finds it. No other compound was checked.", "doubts": ["Some of these results are doubtful; see the notes after them."], "with_the_guest_in_its_lowest_form_on_or_just_under_either_face": {"form": "in place of Co, 0.4 Å beyond the outermost plane of a face that ends in Co and Si", "r²SCAN": {"site_without_the_guest": {"neighbours": "4 Si at a mean 2.24 Å"}, "guest_off_that_site_A": 0.47, "guest_to_neighbours_A": {"Si": [2.32, 2.39, 2.39, 2.66]}, "largest_move_of_the_host_A": 0.41, "guest_Bader_charge_e": -1.21, "change_in_work_function_eV": 0.1, "segregation_energy_eV": -3.64}, "change_in_work_of_separation_eV_per_guest": {"r²SCAN": -3.2, "PBEsol": -2.98, "RPBE": -2.91}, "at_this_coverage": {"r²SCAN": {"J_m2": -0.49, "percent_of_the_clean_work": -14.0}}, "agreement": "The methods agree on the sign. In r²SCAN, PBEsol and RPBE it lowers the work of separation of the boundary. They span 0.29 eV, or 9% of the largest."}, "with_the_guest_left_where_that_cut_finds_it": "the same form", "notes_on_the_results": {"doubts": ["So its faces are metastable, and the value of a guest that disturbs them is unsure by up to about 0.9 eV."]}}, "structure": {"about": "The lowest form at the boundary, relaxed in r²SCAN, in Å, from the guest outwards. The boundary is normal to z.", "cell": [[11.276, 0.0, 0.0], [0.0, 9.207, 0.0], [0.0, 0.0, 24.144]], "atoms": "S 0.00 0.00 0.00; Co 0.00 0.35 -2.19; Si -1.97 0.72 1.11; Si 1.97 0.71 1.11; Si 0.00 2.46 -0.19; Si 0.00 -2.54 -0.01; Si -2.02 -0.58 -1.44; Si 2.02 -0.58 -1.44; Si 0.00 -1.00 2.41; Si 0.00 -2.02 -2.44; Co 1.88 2.98 0.84; Co -1.88 2.98 0.84; Co -1.89 -2.86 -1.24; Co 1.88 -2.86 -1.24; Si 0.00 2.67 -2.53; Co -1.86 -0.12 3.18; Co 1.86 -0.12 3.18; Co -3.70 -0.08 0.02; Co 3.70 -0.08 0.02; Co 0.00 -3.19 2.09; Si -1.89 1.11 -3.43; Si 1.90 1.11 -3.43; Si 0.00 3.72 2.07; Si -1.87 2.21 3.13; Si 1.88 2.21 3.13; Si -3.78 2.19 -0.17; Si 3.78 2.19 -0.17; Si 0.00 0.64 4.33; Si -3.77 -0.90 2.13; Si 3.77 -0.90 2.13; Si -1.91 -3.90 0.96; Si 1.91 -3.90 0.96; Si 3.78 -2.41 0.03; Si -3.78 -2.41 0.03; Si -1.92 -2.47 3.23; Si 1.92 -2.47 3.23; Si 0.00 -0.36 -4.50; Co -3.84 0.36 -2.39; Co 3.84 0.36 -2.39; Si -1.90 4.00 -1.24; Si 1.90 4.00 -1.24; Si -3.81 -2.02 -2.48; Si 3.81 -2.03 -2.48; Co 0.00 2.93 4.21; Co -1.88 3.45 -3.45; Co 1.88 3.45 -3.44; Si -3.77 2.65 -2.54; Si 3.77 2.65 -2.54; Si -1.89 -3.45 -3.51; Si 1.89 -3.45 -3.51; Co 0.00 -2.66 -4.57; Co -3.77 -3.23 2.10; Co 3.77 -3.23 2.10; Si -3.76 3.69 2.05; Si 3.77 3.69 2.05; Si -3.75 0.61 4.29; Si 3.76 0.61 4.29; Si -1.88 -0.92 5.36; Si 1.88 -0.92 5.36; Si -5.64 0.65 1.05; Si -5.64 -0.60 -1.20; Si 0.00 -3.98 4.27; Co -1.86 0.42 -5.59; Co 1.86 0.41 -5.59; Si -3.77 -0.37 -4.58; Si 3.77 -0.37 -4.58; Si 0.00 4.25 -4.57; Si -1.87 -1.89 -5.68; Si 1.88 -1.89 -5.68; Co -3.76 2.92 4.21; Co 3.76 2.91 4.21; Co -5.64 2.98 0.86; Co 0.00 -0.18 6.47; Co -5.64 -2.94 -1.26; Co -5.64 -0.13 3.20; Co -3.76 -2.67 -4.62; Co 3.76 -2.67 -4.62; Si -1.87 2.72 -5.65; Si 1.88 2.72 -5.65; Co -1.88 -3.23 5.38; Co 1.89 -3.23 5.38; Si -1.88 3.68 5.32; Si 1.89 3.68 5.32; Si 0.01 2.13 6.39; Si -5.64 1.15 -3.54; Si -5.64 2.18 3.10; Si 0.00 1.20 -6.71; Si -5.64 -3.91 0.93; Si 0.00 -2.48 6.47; Si -5.64 -2.45 3.22; Si -3.76 -3.99 4.28; Si 3.77 -3.99 4.27; Si -5.64 3.92 -1.21; Si -3.75 4.24 -4.59; Si 3.75 4.24 -4.59; Co -3.75 -0.19 6.46; Co 3.76 -0.19 6.46; Co -5.64 3.50 -3.44; Si -5.64 -3.44 -3.55; Si 0.00 -3.40 -6.76; Co 0.00 3.50 -6.72; Si -3.75 2.12 6.38; Si 3.76 2.12 6.38; Si -3.73 1.19 -6.71; Si 3.74 1.19 -6.71; Si -1.88 0.59 7.53; Si 1.88 0.59 7.53; Si -5.63 -0.93 5.36; Si -3.76 -2.48 6.47; Si 3.76 -2.48 6.47; Co -5.63 0.42 -5.67; Si -1.87 -0.32 -7.79; Si 1.88 -0.33 -7.79; Co -1.88 2.88 7.47; Co 1.89 2.88 7.47; Si -5.64 -1.89 -5.71; Co -5.63 -3.23 5.38; Si -5.63 2.72 -5.66; Co -3.75 3.49 -6.73; Co 3.76 3.49 -6.73; Si -3.75 -3.41 -6.79; Si 3.76 -3.41 -6.79; Co -1.87 -2.62 -7.87; Co 1.88 -2.62 -7.87; Si -5.63 3.67 5.31; Si 0.01 -0.89 8.62; Si -1.87 -4.02 7.51; Si 1.89 -4.02 7.51; Co 0.00 0.45 -8.87; Si -1.87 4.28 -7.81; Si 1.88 4.28 -7.81; Si 0.01 -1.87 -8.97; Si 0.01 3.65 8.50; Co 0.01 -3.29 8.69; Si 0.00 2.75 -8.88; Si -5.63 0.59 7.52; Si -3.75 -0.89 8.61; Si 3.76 -0.89 8.61; Co -3.75 0.44 -8.88; Co 3.76 0.44 -8.88; Si -5.63 -0.34 -7.84; Co -5.63 2.88 7.47; Si -3.75 -1.88 -8.97; Si 3.76 -1.88 -8.97; Co -1.87 -0.13 9.73; Co 1.88 -0.13 9.73; Si -3.75 3.65 8.50; Si 3.77 3.65 8.50; Co -3.75 -3.29 8.69; Si -1.87 -2.42 9.55; Co 3.77 -3.29 8.69; Si 1.88 -2.42 9.55; Si -3.75 2.75 -8.89; Si 3.76 2.75 -8.89; Co -5.63 -2.64 -7.89; Si -1.87 2.24 9.64; Si 1.88 2.24 9.64; Si -1.87 1.23 -9.95; Si 1.88 1.23 -9.95; Si -5.63 -4.02 7.51; Si -5.63 4.27 -7.81; Si -1.87 -3.35 -10.04; Si 1.88 -3.35 -10.04; Co -1.87 3.57 -9.98; Co 1.88 3.57 -9.98; Si 0.01 0.84 10.77; Si 0.01 -0.30 -11.01; Co -5.63 -0.13 9.73; Co 0.01 3.23 10.78; Si -5.63 -2.42 9.55; Si -5.63 2.24 9.64; Si -3.75 0.84 10.77; Si 3.76 0.84 10.77; Si 0.01 -3.59 10.92; Si -5.63 1.22 -9.95; Co 0.01 -2.63 -11.22; Si -3.75 -0.31 -11.02; Si 3.76 -0.31 -11.02; Co -3.75 3.23 10.78; Co 3.76 3.23 10.78; Si 0.01 4.25 -11.13; Si -5.63 -3.36 -10.05; Co -5.63 3.56 -9.98; Si -3.75 -3.59 10.92; Si 3.76 -3.59 10.92; Co -3.75 -2.63 -11.22; Co 3.76 -2.63 -11.22; Si -1.87 -1.80 11.89; Si 1.88 -1.80 11.89; Co -1.87 0.47 12.07; Co 1.88 0.47 12.07; Si -3.75 4.24 -11.13; Si 3.76 4.24 -11.13; Si -1.87 2.78 -12.05; Si 1.88 2.78 -12.05; Si -5.63 -1.80 11.89; Co -5.63 0.47 12.07; Si -5.63 2.78 -12.05"}, "run_times": ["relaxations with the learned potential PET-MAD, which propose the guest's sites, 3 runs (96 to 198 atoms): 84 to 615 s each on 16 vCPUs (AMD EPYC).", "r²SCAN relaxation, 13 runs (96 to 198 atoms): 70 to 732 s each on 8 vCPUs (AMD EPYC, Intel Xeon).", "r²SCAN single point, with a search for lower electronic states, in the DFT code, 4 runs (96 atoms): 340 to 477 s each on 8 vCPUs (AMD EPYC).", "PBEsol stresses of the perfect crystal, for its lattice, in the DFT code (3 atoms): 6 s on 16 vCPUs (AMD EPYC).", "PBEsol single point, with a search for lower electronic states, in the DFT code, 2 runs (96 atoms): 176 to 187 s each on 8 vCPUs (AMD EPYC).", "RPBE stresses of the perfect crystal, for its lattice, in the DFT code (3 atoms): 6 s on 16 vCPUs (AMD EPYC).", "RPBE single point, with a search for lower electronic states, in the DFT code, 2 runs (96 atoms): 163 to 268 s each on 8 vCPUs (AMD EPYC).", "r²SCAN single point, with a search for lower electronic states, in the DFT code, 7 runs (198 atoms): 735 to 1,595 s each on 16 vCPUs (AMD EPYC, Intel Xeon).", "PBEsol single point, with a search for lower electronic states, in the DFT code, 4 runs (198 atoms): 21 to 36 s each on one H200.", "RPBE single point, with a search for lower electronic states, in the DFT code, 4 runs (198 atoms): 22 to 41 s each on one H200.", "r²SCAN relaxation, 3 runs (198 atoms): 15 to 17 s each on one H200.", "r²SCAN relaxation, 2 runs (198 atoms): 242 to 452 s each on 16 vCPUs (AMD EPYC, Intel Xeon).", "r²SCAN single point, with a search for lower electronic states, in the DFT code, 2 runs (198 atoms): 78 to 155 s each on one H200.", "r²SCAN relaxation (324 atoms): 15 s on one H100.", "r²SCAN single point, with a search for lower electronic states, in the DFT code, 2 runs (324 atoms): 81 to 87 s each on one H100."]}